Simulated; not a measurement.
{"material": "amorphous SiO₂/largely crystalline HfO₂ with an oxide layer of 75% Al and 25% Ti", "family": "dipole layers between amorphous silica and largely crystalline hafnia", "design": {"dopant": "Al", "codopant": "Ti", "share": 25}, "added_cations_1e14_per_cm2": {"Al": 5.44, "Ti": 1.81}, "method": "Learned potentials made this structure. NEP89 quenched the two films, and PET-MAD relaxed them, and then, with every mass set to 25 u, melted the middle of the stack at 5000 K, held it at 3200 K for 4.5 ps, cooled it to 1400 K in 9 ps and then to 100 K, and relaxed it. r²SCAN at 500 eV (PAW, Γ point, dipole correction) then relaxed it for up to 12 steps, towards 0.12 eV/Å. Atoms tagged 0 stayed where the potentials put them, and those tagged 2 moved as one body. The undoped stacks' and crystalline oxides' values were calculated beforehand in the DFT code, with the same PAW files. A threshold shift is the vacuum step of a blank, which is the same stack with a layer of HfO₂, less this stack's.", "check_against_measurements": "This method missed its check: for six elements, differences between mean shifts were 0.32 V off, where 0.25 was allowed and predicting no change gives 0.44. That supports a large change's direction, and not its size. The other quantities are unchecked. Measured with Al alone, in other stacks: +40 mV for each 10¹⁴/cm² (Suarez-Segovia et al., IEEE Electron Device Letters), and +0.12 V for 0.56 nm of its oxide (Zheng et al., IEEE Transactions on Electron Devices, 2022). Measured with Ti alone, in other stacks: about +0.25 V for 1 nm of its oxide (Maeng et al., Applied Physics Letters 96, 082905, 2010).", "limits": "There is no silicon channel, gate metal or fixed charge, and the layer was put at the interface by hand. The potentials have no explicit long-range electrostatics. PET-MAD's energies favour large dipoles more than r²SCAN's do, so it probably exaggerates differences between layers. The slab's free faces can set its gap. The melt's height is fixed by an assumed volume for each oxide, which the added thickness mostly repeats.", "note": "This is one small glass. Its step scatters from glass to glass by 0.6 to 1.2 V, depending on the layer, so only the mean of many is a prediction. A state's shares are as the DFT code divides it among the atoms, and another division would give other shares.", "zero_of_the_shifts": "The blank only adds HfO₂ to HfO₂, which should shift nothing, yet its vacuum step lies 0.26 ± 0.05 V from that of the stack with no layer, for an unknown cause. So the zero of these shifts is unsure by about that much, and those from the blank were mostly more negative than the measured ones.", "threshold_shift_of_all_cells_V": {"mean": 0.167, "standard_error": 0.069, "cells": 128, "mean_from_the_stack_with_no_layer": 0.431}, "r2SCAN": {"vacuum_step_hafnia_less_silica_eV": -1.111, "slab_gap_eV": 2.959, "highest_filled_state_shares": {"Si": 0.0, "O": 0.95, "Hf": 0.05, "Ti": 0.0, "Al": 0.0}, "lowest_empty_state_shares": {"Si": 0.01, "O": 0.19, "Hf": 0.0, "Ti": 0.79, "Al": 0.01}, "threshold_shift_V": -0.802, "largest_force_left_eV_per_angstrom": 0.08, "dopants": {"Al": {"effective_coordination_number": 4.01, "oxygen_bond_angstrom": 1.77, "share_of_its_oxygens_on_Si": 0.33, "share_of_its_oxygens_on_Hf": 0.52}, "Ti": {"effective_coordination_number": 4.04, "oxygen_bond_angstrom": 1.857, "share_of_its_oxygens_on_Si": 0.22, "share_of_its_oxygens_on_Hf": 0.44}}, "Si_O_Si_bridges": 43, "oxygens_on_one_Si": 10, "O_O_bonds": 0}, "structure_from_the_learned_potentials": {"cell_angstrom": [10.5, 10.5, 29.0], "elements": "Si Si O O O O Si Si O Si Si Si O O Si O O O O O Si Si Si O Si Si O O Si Si O Si O O O O O Si Si O O O O O O O O O O O Si O Si O O O Si O O O Si O O O O O O O O Si Si O O O O O O O O Hf Hf O Hf Hf O O Hf O O Hf Hf O O O Hf O O O O O O O Hf O O Hf Hf Hf Hf O O Hf Hf O O O Hf Hf O O O O O O Hf O O Hf Hf O O O O Hf O O Hf O O O Hf O Hf O O O O Ti Al O Al O Al Al O Al Ti O Al O O O O O O", "tags": "010100010111011111010101011000001110111100011011101101011010000110011010122222112222222112211212121211111112222112212221112122121212211111221111111111111111111111111", "positions_angstrom": [[0.085, 1.847, 6.517], [0.952, 7.94, 9.491], [5.733, 1.923, 9.179], [1.471, 2.53, 11.337], [9.48, 2.924, 5.886], [9.494, 8.159, 6.457], [8.336, 3.964, 6.512], [3.09, 9.408, 15.261], [6.788, 7.422, 6.227], [3.063, 2.358, 11.514], [6.83, 2.176, 10.333], [4.333, 10.388, 12.829], [6.843, 3.628, 5.938], [3.346, 6.698, 11.677], [4.705, 7.503, 11.339], [3.284, 2.891, 13.055], [5.812, 6.312, 11.192], [7.26, 5.019, 12.973], [8.656, 5.58, 6.408], [3.539, 5.827, 16.018], [0.212, 9.227, 6.808], [0.36, 3.744, 11.53], [4.4, 2.756, 8.784], [10.003, 3.463, 12.862], [8.275, 7.118, 6.889], [8.822, 6.983, 9.894], [1.154, 7.964, 11.158], [4.267, 8.167, 5.446], [3.259, 9.254, 6.196], [3.869, 7.798, 8.564], [1.657, 8.867, 6.084], [5.261, 3.991, 6.199], [8.03, 1.696, 13.973], [8.271, 5.662, 10.6], [1.838, 6.764, 13.694], [4.216, 2.88, 5.574], [4.712, 8.933, 12.22], [7.175, 0.737, 13.06], [6.609, 6.244, 13.832], [3.707, 3.116, 10.218], [1.594, 2.156, 5.968], [10.28, 0.24, 6.321], [2.362, 7.375, 8.992], [4.743, 8.117, 9.852], [3.184, 0.104, 14.053], [8.092, 7.309, 8.509], [8.293, 1.746, 9.769], [3.747, 0.849, 11.646], [6.613, 3.725, 10.763], [3.715, 9.208, 7.766], [6.956, 5.162, 11.382], [8.675, 8.188, 10.968], [5.203, 6.975, 6.125], [5.033, 6.006, 13.79], [8.313, 3.641, 8.093], [9.713, 7.955, 13.435], [8.424, 8.393, 12.568], [0.012, 2.103, 8.118], [10.341, 6.779, 9.376], [4.516, 6.73, 7.564], [3.172, 1.799, 6.245], [5.078, 5.465, 5.499], [3.427, 1.845, 7.856], [1.077, 5.241, 11.622], [10.022, 3.641, 10.142], [3.462, 0.288, 5.688], [4.916, 3.97, 7.811], [5.646, 0.434, 13.81], [6.587, 1.288, 11.658], [9.313, 2.744, 8.987], [1.751, 6.67, 12.035], [0.502, 9.185, 8.426], [5.822, 7.419, 17.518], [4.32, 4.286, 21.742], [1.844, 2.53, 23.499], [4.652, 6.035, 23.553], [9.902, 2.528, 23.554], [1.844, 6.033, 23.5], [8.234, 7.726, 18.006], [0.064, 7.827, 15.209], [3.21, 9.532, 22.026], [7.092, 9.534, 23.498], [5.798, 7.781, 23.128], [0.546, 4.277, 23.129], [4.32, 0.783, 21.742], [1.792, 7.783, 21.541], [0.545, 7.779, 23.128], [3.606, 2.526, 15.948], [0.298, 7.752, 17.852], [0.548, 0.778, 23.129], [8.46, 9.531, 22.026], [8.299, 4.325, 18.009], [2.952, 2.637, 19.902], [9.572, 0.78, 21.741], [4.284, 2.511, 18.204], [7.043, 7.779, 21.541], [0.268, 0.775, 17.798], [1.844, 9.53, 23.499], [0.449, 9.527, 19.636], [7.094, 6.034, 23.501], [7.1, 7.61, 13.068], [5.604, 9.578, 19.118], [6.825, 4.292, 19.398], [5.4, 4.309, 17.894], [5.685, 2.458, 19.658], [1.655, 7.796, 19.417], [1.584, 4.254, 19.463], [3.209, 6.034, 22.027], [5.795, 0.781, 23.129], [4.652, 9.531, 23.553], [7.09, 2.53, 23.498], [6.773, 7.796, 19.44], [9.583, 9.578, 18.106], [9.903, 6.029, 23.551], [1.792, 4.282, 21.543], [5.656, 6.098, 19.683], [8.459, 2.528, 22.027], [8.46, 6.029, 22.026], [4.65, 2.535, 23.554], [8.158, 9.542, 19.819], [0.399, 2.558, 19.573], [3.223, 7.93, 18.063], [9.57, 4.277, 21.742], [8.2, 2.492, 19.8], [3.21, 2.534, 22.026], [7.042, 0.781, 21.542], [9.57, 2.974, 15.849], [5.795, 4.283, 23.13], [9.464, 2.48, 18.067], [7.04, 4.283, 21.543], [8.196, 6.064, 19.886], [1.792, 0.784, 21.542], [9.571, 7.78, 21.739], [9.556, 6.027, 18.26], [2.917, 4.203, 17.893], [0.308, 4.301, 17.741], [6.868, 0.787, 19.305], [3.178, 0.759, 18.272], [4.321, 7.783, 21.74], [9.902, 9.529, 23.553], [1.557, 0.792, 19.449], [2.966, 5.997, 19.79], [4.3, 6.102, 18.114], [6.666, 9.467, 15.754], [4.063, 9.991, 16.437], [0.759, 1.518, 14.272], [0.437, 5.991, 19.697], [7.247, 7.934, 16.343], [3.02, 4.192, 16.145], [8.292, 0.756, 17.878], [5.588, 0.279, 15.952], [10.071, 6.019, 15.968], [9.638, 2.339, 14.175], [0.099, 4.367, 15.96], [1.578, 9.083, 15.603], [3.936, 9.591, 18.374], [2.361, 2.178, 14.468], [5.765, 1.288, 17.372], [3.547, 6.616, 14.426], [8.055, 9.941, 12.771], [1.608, 3.931, 15.154], [7.237, 6.446, 15.314], [2.937, 9.495, 19.945], [3.947, 8.25, 14.644], [9.166, 8.873, 16.093]]}, "structure_after_r2SCAN": {"cell_angstrom": [10.5, 10.5, 29.0], "elements": "Si Si O O O O Si Si O Si Si Si O O Si O O O O O Si Si Si O Si Si O O Si Si O Si O O O O O Si Si O O O O O O O O O O O Si O Si O O O Si O O O Si O O O O O O O O Si Si O O O O O O O O Hf Hf O Hf Hf O O Hf O O Hf Hf O O O Hf O O O O O O O Hf O O Hf Hf Hf Hf O O Hf Hf O O O Hf Hf O O O O O O Hf O O Hf Hf O O O O Hf O O Hf O O O Hf O Hf O O O O Ti Al O Al O Al Al O Al Ti O Al O O O O O O", "tags": "010100010111011111010101011000001110111100011011101101011010000110011010122222112222222112211212121211111112222112212221112122121212211111221111111111111111111111111", "positions_angstrom": [[0.085, 1.847, 6.517], [0.956, 7.95, 9.474], [5.733, 1.923, 9.179], [1.469, 2.556, 11.272], [9.48, 2.924, 5.886], [9.494, 8.159, 6.457], [8.336, 3.964, 6.512], [3.093, 9.49, 15.145], [6.788, 7.422, 6.227], [3.059, 2.387, 11.455], [6.842, 2.188, 10.305], [4.344, 10.442, 12.736], [6.843, 3.628, 5.938], [3.368, 6.762, 11.686], [4.743, 7.533, 11.319], [3.297, 2.923, 12.982], [5.833, 6.323, 11.141], [7.267, 5.034, 12.939], [8.656, 5.58, 6.408], [3.523, 5.918, 15.886], [0.212, 9.227, 6.808], [0.38, 3.788, 11.472], [4.4, 2.756, 8.784], [10.021, 3.518, 12.801], [8.275, 7.118, 6.889], [8.848, 6.99, 9.875], [1.156, 8.0, 11.13], [4.267, 8.167, 5.446], [3.259, 9.254, 6.196], [3.869, 7.798, 8.564], [1.657, 8.867, 6.084], [5.261, 3.991, 6.199], [8.034, 1.734, 13.896], [8.313, 5.68, 10.607], [1.819, 6.823, 13.647], [4.216, 2.88, 5.574], [4.776, 8.991, 12.159], [7.17, 0.766, 13.005], [6.626, 6.274, 13.776], [3.716, 3.176, 10.193], [1.594, 2.156, 5.968], [10.28, 0.24, 6.321], [2.362, 7.375, 8.992], [4.757, 8.13, 9.83], [3.176, 0.167, 13.927], [8.092, 7.309, 8.509], [8.309, 1.739, 9.77], [3.736, 0.877, 11.544], [6.655, 3.739, 10.723], [3.715, 9.208, 7.766], [6.979, 5.177, 11.346], [8.706, 8.22, 10.917], [5.203, 6.975, 6.125], [5.047, 6.086, 13.705], [8.313, 3.641, 8.093], [9.74, 8.029, 13.372], [8.448, 8.435, 12.51], [0.012, 2.103, 8.118], [10.361, 6.775, 9.352], [4.516, 6.73, 7.564], [3.172, 1.799, 6.245], [5.078, 5.465, 5.499], [3.427, 1.845, 7.856], [1.12, 5.27, 11.572], [10.022, 3.679, 10.104], [3.462, 0.288, 5.688], [4.916, 3.97, 7.811], [5.634, 0.502, 13.751], [6.557, 1.3, 11.615], [9.313, 2.744, 8.987], [1.758, 6.713, 11.996], [0.502, 9.185, 8.426], [5.818, 7.52, 17.364], [4.264, 4.41, 21.558], [1.787, 2.654, 23.316], [4.596, 6.16, 23.37], [9.846, 2.652, 23.37], [1.787, 6.157, 23.316], [8.227, 7.853, 17.859], [0.09, 7.92, 15.146], [3.153, 9.656, 21.843], [7.036, 9.658, 23.314], [5.741, 7.906, 22.944], [0.49, 4.402, 22.945], [4.264, 0.908, 21.559], [1.736, 7.907, 21.357], [0.489, 7.903, 22.944], [3.597, 2.627, 15.824], [0.296, 7.85, 17.633], [0.492, 0.903, 22.946], [8.404, 9.655, 21.843], [8.279, 4.439, 17.837], [2.899, 2.751, 19.727], [9.516, 0.904, 21.558], [4.256, 2.63, 18.061], [6.986, 7.903, 21.357], [0.244, 0.892, 17.626], [1.787, 9.655, 23.316], [0.4, 9.628, 19.45], [7.038, 6.158, 23.317], [7.135, 7.636, 13.013], [5.562, 9.697, 18.951], [6.795, 4.411, 19.218], [5.384, 4.426, 17.726], [5.644, 2.577, 19.507], [1.618, 7.91, 19.228], [1.543, 4.371, 19.289], [3.153, 6.159, 21.843], [5.739, 0.906, 22.945], [4.595, 9.656, 23.37], [7.034, 2.655, 23.315], [6.739, 7.913, 19.269], [9.54, 9.706, 17.935], [9.847, 6.153, 23.368], [1.736, 4.406, 21.36], [5.608, 6.22, 19.533], [8.403, 2.653, 21.844], [8.404, 6.154, 21.842], [4.593, 2.659, 23.371], [8.109, 9.664, 19.641], [0.352, 2.677, 19.413], [3.209, 8.049, 17.899], [9.514, 4.402, 21.559], [8.153, 2.613, 19.618], [3.153, 2.658, 21.843], [6.986, 0.905, 21.358], [9.558, 3.056, 15.727], [5.738, 4.407, 22.946], [9.435, 2.591, 17.909], [6.984, 4.407, 21.36], [8.146, 6.18, 19.697], [1.736, 0.908, 21.358], [9.514, 7.905, 21.556], [9.524, 6.133, 18.084], [2.901, 4.313, 17.743], [0.295, 4.414, 17.574], [6.827, 0.907, 19.129], [3.144, 0.88, 18.1], [4.265, 7.908, 21.556], [9.846, 9.653, 23.37], [1.517, 0.908, 19.268], [2.917, 6.116, 19.612], [4.277, 6.215, 17.968], [6.667, 9.587, 15.666], [4.07, 10.092, 16.3], [0.746, 1.547, 14.198], [0.39, 6.115, 19.522], [7.249, 8.032, 16.202], [3.007, 4.29, 16.004], [8.265, 0.871, 17.704], [5.581, 0.392, 15.81], [10.035, 6.099, 15.814], [9.64, 2.377, 14.085], [0.074, 4.458, 15.798], [1.581, 9.21, 15.502], [3.903, 9.714, 18.212], [2.341, 2.231, 14.387], [5.746, 1.409, 17.222], [3.547, 6.694, 14.304], [8.043, 9.976, 12.695], [1.594, 3.996, 15.026], [7.229, 6.473, 15.26], [2.883, 9.622, 19.758], [3.94, 8.325, 14.534], [9.152, 8.98, 15.94]]}, "run_times": ["melt and quench of 2 cells with the learned potential PET-MAD, 64 runs (165 atoms): 2,324 to 6,083 s each on 4 vCPUs (AMD EPYC, Intel Xeon).", "r²SCAN relaxation, 128 runs (165 atoms): 109 to 715 s each on 16 vCPUs (AMD EPYC, Intel Xeon).", "HSE06 single point, 4 runs (165 atoms): 461 to 932 s each on 16 vCPUs (AMD EPYC, Intel Xeon)."]}